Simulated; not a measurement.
{"formula": "ScNi2In2", "space_group": "P-3m1", "property": "orbital make-up of the electronic states", "method": {"name": "r²SCAN, with Löwdin's projections of the states", "program": "our DFT code", "known_error": "In our tests on 61 crystals, our DFT code and VASP agreed within 0.05 eV on a centre and 1 point on a share nine times in ten, but another choice of orbitals often changes a share by 10 to 60% of itself, and typically moves a centre by 0.1 eV, or by 0.3 for an early metal's d and 0.7 for a metal's p."}, "notes": ["Our DFT code projects the states on free atoms' orbitals, made orthogonal by Löwdin's method, and our own script averages over energy, so counts and shares are approximate.", "A shell's centre is the mean energy of the middle 80% of its filled states, over all its element's atoms, and its marks are the means around their 10% and 90% points. Its count includes its share of the bonds, so a formally empty shell has one too.", "Energies are from the Fermi level, and states are counted down to −12 eV, or −17 for Sc 3d, In 5s and In 5p. A shell may have gaps between its marks, so its centre is a mean and needn't be a level. Weight in a distant band can pull a mark far out, and the centre too.", "Densities of states are of both spins, and are converged to about 5%, except beside narrow peaks and in dips. Those at the Fermi level are averaged over about 0.1 eV, so beside a steep edge they take in its tail.", "The rest of the states lies in shells that aren't named, such as most elements' outer s, or in no orbital, as between the atoms. Most metals' empty p shells aren't projected on, so their neighbours' counts and shares take in part of that weight.", "The d shell of Sc is wide enough to take in part of the neighbours' states, so its weight in the filled states and at the Fermi level can be too high.", "These states are calculated without spin–orbit coupling, which would split In 5p."], "structure": {"cell": {"a": 4.411, "c": 5.205}, "sites": [["Sc", "1a", 0, 0, 0], ["Ni", "2d", "1/3", "2/3", 0.142], ["In", "2d", "1/3", "2/3", 0.6469]], "relaxed_in": "r²SCAN", "starting_structure": "a calculated one from the Alexandria database"}, "values": {"filled_shells": {"Sc 3d": {"electrons_per_atom": 1.9, "centre_eV": -2.11, "lower_mark_eV": -5.0, "upper_mark_eV": -0.4}, "Ni 3d": {"electrons_per_atom": 8.9, "centre_eV": -1.77, "lower_mark_eV": -2.8, "upper_mark_eV": -1.0}, "In 5s": {"electrons_per_atom": 1.1, "centre_eV": -6.18, "lower_mark_eV": -8.6, "upper_mark_eV": -2.4}, "In 5p": {"electrons_per_atom": 2.4, "centre_eV": -3.06, "lower_mark_eV": -6.7, "upper_mark_eV": -0.6}}, "states_at_the_fermi_level_per_eV_per_atom": 0.34, "mean_states_per_eV_per_atom_in_ranges_from_the_fermi_level": {"−1.5 to 0 eV": 1.14, "−0.3 to 0 eV": 0.42, "0 to 0.3 eV": 0.31, "0 to 1.5 eV": 0.36}, "shares_at_the_fermi_level_percent": {"Ni 3d": 33, "In 5p": 31, "Sc 3d": 23, "In 5s": 3, "the rest": 10}, "states_at_the_fermi_level_per_eV_per_atom_of_its_element": {"Sc 3d": 0.39, "Ni 3d": 0.28, "In 5s": 0.024, "In 5p": 0.26}}, "ground_state": {"method": "r²SCAN", "program": "our DFT code", "energy_above_hull_meV_per_atom": 13, "magnetic_order": "none"}, "notes_on_the_results": {"notes": ["Within 1.5 eV of the Fermi level the density of states, per eV and atom and averaged over about 0.1 eV, is highest (3.01) at the lower end of that range. Within 1.5 eV of the Fermi level it is lowest (0.15) at +0.85 eV."]}, "run_times": {"this_property": ["Our DFT code, r²SCAN single point with density of states (5 atoms, 567 k-points, 3,757-point k-mesh for the density of states): 30 s on 4 vCPUs (AMD EPYC)."]}}